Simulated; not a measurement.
{"material": "Ta₂C on α-Ga₂O₃(0001)", "family": "contacts to zinc oxide and gallium oxide", "design": {"semiconductor": "alpha-Ga2O3", "face": "(0001)", "contact": "Ta2C"}, "name": "Ta₂C on α-Ga₂O₃(0001)", "semiconductor": "alpha-Ga2O3", "semiconductor_face": "(0001)", "contact": "Ta2C", "contact_structure": "relaxed from COD 8101059", "contact_space_group": "P-3m1", "spin": "none, so any magnetic order is left out", "terminating_element": null, "segregated_element": null, "method": "Periodic cells of alternating semiconductor and contact, each with two interfaces and its own orientation of the contact, which takes the strain. The learned potential PET-MAD chose each cell's endings and arrangement. Our DFT code then relaxed all but the semiconductor's middle in r²SCAN (PAW, 480 eV). A barrier joins r²SCAN's Fermi level to the bulk's HSE06 band edges through the electrostatic potential in that middle, with spin–orbit coupling in the valence edge. It and the interface energy are means of the cell's two interfaces. The interface energy is against the bulk semiconductor and the strained contact, whose strain energy is the learned potential's, at the chemical potentials given, which are in the middle of any range that is left free, and against the pure element for any added atoms. That with no reservoir has each cell at the potentials that favour it least, of those that the two crystals allow. A relaxation has settled once its forces are under 0.12 eV/Å and the next step promises under 0.03 eV, or once they are under 0.35 eV/Å and two steps have gained under 0.03 eV.", "check_against_measurements": {"summary": "This method failed its comparison with measurements on such contacts. Against published electron barriers of 28 contacts on ZnO and β-Ga₂O₃, it was 0.57 eV off (root mean square), and 0.28 eV too low on average. The difference between two contacts was 0.75 eV off, which is worse than the 0.25 eV of predicting none, as it makes barriers vary with the metal far more than measured ones do. Compounds and interface energies are unchecked. That comparison came before the search was made to favour stoichiometric faces, and a rerun of most of its cases was still worse than predicting none. The calculated gaps of ZnO and β-Ga₂O₃ are only 2.50 and 4.19 eV, against a measured 3.35 (as quoted in Allen's thesis, University of Canterbury, 2008) and 4.88 (as quoted by Mock et al., Physical Review B 96, 245205, 2017), so hole barriers are probably too low. So these values are this method's, and aren't known to be a real contact's.", "properties": {}}, "notes": ["every interface is clean and at 0 K; the search lets the outer 3 to 4 Å of each crystal mix, which for a reactive metal can take up most or all of the contact, as that may be only 11 Å thick", "the search is short and can miss the lowest arrangement, and the barriers have no image lowering or band bending", "the k-mesh is shifted to leave out the zone's centre, so states at a band's very edge aren't sampled; a negative barrier means that the Fermi level lies in the band, and its size is rough", "VASP supplied the band edges' small steps from the k-mesh to the true extrema, and the spin–orbit shift", "in choosing the cells, any more or less O than a stoichiometric face has was priced at whichever end of the semiconductor's range of chemical potentials favours it least"], "caution": "Some of these results are doubtful; see the notes after them.", "electron_barrier_eV": -0.04, "hole_barrier_eV": 4.66, "hse06_band_gap_eV": 4.62, "interface_energy_J_per_m2": -0.96, "interface_energy_with_no_reservoir_J_per_m2": 0.91, "values_are": "means over the cells", "cells_without_a_result": 0, "barrier_standard_error_eV": 0.19, "barrier_standard_error_is": "from the 0.27 eV by which such a contact's cells usually scatter", "chemical_potentials_against_the_elements_eV": {"Ga": -2.59, "O": -1.72, "Ta": -0.55, "C": -1.1}, "cells": [{"contact_face": "(0001)", "contact_strains_percent": [4.9, 4.9], "area_angstrom2": 64.5, "formula": "C21Ga60O99Ta42", "electron_barrier_eV": -0.08, "hole_barrier_eV": 4.71, "interface_energy_J_per_m2": -1.01, "rough_electron_barriers_at_the_semiconductors_upper_and_lower_faces_from_the_field_in_its_middle_eV": [-0.3, 0.13], "k_mesh": [4, 4, 1], "largest_force_eV_per_angstrom": 0.105, "relaxation_settled": true, "thickest_mixed_layer_angstrom": 0.0, "contact_atoms": 63, "contact_atoms_over_3.6_angstrom_from_the_semiconductors": 31, "structure_from_the_learned_potential": {"lattice_angstrom": [[0.0, 8.633, 0.0], [-7.476, -4.317, 0.0], [-2.668, 1.182, 37.925]], "species": ["Ta", "Ta", "Ta", "Ta", "Ta", "Ta", "Ta", "C", "C", "C", "C", "C", "C", "C", "Ta", "Ta", "Ta", "Ta", "Ta", "Ta", "Ta", "O", "O", "O", "O", "O", "O", "O", "O", "O", "Ga", "Ga", "Ga", "Ga", "Ga", "Ga", "O", "O", "O", "O", "O", "O", "O", "O", "O", "Ga", "Ga", "Ga", "Ga", "Ga", "Ga", "O", "O", "O", "O", "O", "O", "O", "O", "O", "Ga", "Ga", "Ga", "Ga", "Ga", "Ga", "O", "O", "O", "O", "O", "O", "O", "O", "O", "Ga", "Ga", "Ga", "Ga", "Ga", "Ga", "O", "O", "O", "O", "O", "O", "O", "O", "O", "Ga", "Ga", "Ga", "Ga", "Ga", "Ga", "O", "O", "O", "O", "O", "O", "O", "O", "O", "Ga", "Ga", "Ga", "Ga", "Ga", "Ga", "O", "O", "O", "O", "O", "O", "O", "O", "O", "Ga", "Ga", "Ga", "Ga", "Ga", "Ga", "O", "O", "O", "O", "O", "O", "O", "O", "O", "Ga", "Ga", "Ga", "Ga", "Ga", "Ga", "O", "O", "O", "O", "O", "O", "O", "O", "O", "Ga", "Ga", "Ga", "Ga", "Ga", "Ga", "O", "O", "O", "O", "O", "O", "O", "O", "O", "Ga", "Ga", "Ga", "Ga", "Ga", "Ga", "O", "O", "O", "O", "O", "O", "O", "O", "O", "Ta", "Ta", "Ta", "Ta", "Ta", "Ta", "Ta", "C", "C", "C", "C", "C", "C", "C", "Ta", "Ta", "Ta", "Ta", "Ta", "Ta", "Ta", "Ta", "Ta", "Ta", "Ta", "Ta", "Ta", "Ta", "C", "C", "C", "C", "C", "C", "C", "Ta", "Ta", "Ta", "Ta", "Ta", "Ta", "Ta"], "cartesian_positions_angstrom": [[-2.31, -1.171, -15.4], [-5.512, -0.561, -15.392], [-6.579, 2.542, -15.393], [-0.185, 1.246, -15.373], [-1.244, 4.393, -15.365], [-3.423, 1.898, -15.355], [-4.453, 4.936, -15.35], [-4.068, -1.81, -14.291], [-7.278, -1.217, -14.186], [-5.145, 1.237, -14.165], [-1.993, 0.707, -14.163], [-0.899, 6.236, -14.156], [-6.245, 4.366, -14.1], [-3.039, 3.779, -14.081], [-1.577, 2.566, -13.143], [-6.899, 0.668, -13.088], [-5.835, -2.382, -13.077], [-0.581, 8.043, -13.005], [-2.678, 5.696, -12.979], [-3.631, -0.07, -12.944], [-4.86, 3.028, -12.907], [-6.736, 2.507, -11.83], [-4.146, -1.846, -11.716], [-4.006, 1.501, -11.62], [-1.978, -0.176, -11.428], [-6.612, -2.772, -11.287], [-6.818, -0.058, -11.259], [-1.534, 2.719, -11.223], [-1.774, 5.82, -11.207], [-4.528, 4.0, -11.142], [-2.51, 1.379, -10.33], [-0.038, 5.726, -10.301], [-5.003, 5.676, -10.274], [-7.474, -1.467, -9.987], [-2.454, 7.137, -9.923], [-4.926, 2.926, -9.63], [-3.3, 0.037, -9.139], [-5.911, 1.459, -9.103], [-0.731, 7.092, -9.076], [-3.468, 5.741, -9.05], [-5.754, -1.574, -9.046], [-0.981, 1.408, -9.019], [-3.206, 2.716, -8.971], [-0.723, 4.422, -8.969], [-5.771, 4.438, -8.905], [-4.98, -0.033, -8.191], [-2.458, 4.333, -8.148], [-0.041, 0.005, -8.126], [-2.466, 1.466, -7.504], [-0.004, 5.734, -7.501], [-5.009, -2.881, -7.485], [-4.229, 1.308, -6.81], [-1.533, -0.016, -6.779], [-1.75, 5.646, -6.777], [-6.472, -0.012, -6.782], [-3.998, 4.301, -6.774], [-6.721, 2.991, -6.773], [-4.22, -1.312, -6.78], [-1.717, 3.028, -6.745], [-6.747, -3.004, -6.731], [0.007, 2.886, -5.884], [-2.5, -1.439, -5.891], [-4.985, 2.866, -5.898], [-4.982, -0.0, -5.313], [-7.474, -4.313, -5.28], [-2.497, 4.311, -5.294], [-3.246, -0.122, -4.525], [-0.767, 1.57, -4.509], [-3.472, 2.864, -4.522], [-5.731, 4.189, -4.519], [-3.256, 5.882, -4.52], [-5.957, -1.442, -4.518], [-0.752, 4.199, -4.52], [-5.746, 1.566, -4.526], [-0.978, 7.189, -4.52], [-2.492, 1.439, -3.657], [-4.984, -2.878, -3.657], [0.0, 5.755, -3.657], [0.0, 2.878, -3.064], [-2.492, -1.439, -3.064], [-4.984, 2.878, -3.064], [-6.72, 0.128, -2.24], [-1.736, 2.75, -2.24], [-6.498, -2.878, -2.24], [-1.736, 0.128, -2.24], [-4.228, -1.567, -2.24], [-1.513, 5.755, -2.24], [-4.228, 4.445, -2.24], [-6.72, 2.75, -2.24], [-4.005, 1.439, -2.24], [-4.984, 0.0, -1.417], [-7.476, -4.316, -1.417], [-2.492, 4.316, -1.417], [-2.492, 1.439, -0.823], [-4.984, 5.755, -0.823], [-7.476, 1.439, -0.823], [-0.757, 1.311, 0.0], [-5.741, -1.311, 0.0], [-0.979, 4.316, 0.0], [-3.249, 5.627, 0.0], [-0.757, 7.322, 0.0], [-3.471, 0.0, 0.0], [-5.741, 1.311, 0.0], [-3.249, 3.006, 0.0], [-5.963, 4.316, 0.0], [0.0, 2.878, 0.823], [-2.492, -1.439, 0.823], [-4.984, 2.878, 0.823], [-4.984, 0.0, 1.417], [-7.476, -4.316, 1.417], [-2.492, 4.316, 1.417], [-4.228, 1.567, 2.24], [-6.72, -0.128, 2.24], [-4.005, -1.439, 2.24], [-6.72, -2.75, 2.24], [-1.736, -0.128, 2.24], [-6.498, 2.878, 2.24], [-1.736, 5.884, 2.24], [-4.228, 4.188, 2.24], [-1.513, 2.878, 2.24], [-2.492, 1.439, 3.064], [-4.984, -2.878, 3.064], [0.0, 5.755, 3.064], [0.0, 2.878, 3.657], [-2.492, -1.439, 3.657], [-4.984, 2.878, 3.657], [-5.751, -1.575, 4.518], [-3.236, 0.124, 4.519], [-5.964, 1.452, 4.519], [-0.769, 7.067, 4.536], [-5.735, 4.433, 4.537], [-0.97, 1.45, 4.537], [-3.25, 2.752, 4.526], [-0.757, 4.442, 4.526], [-3.466, 5.757, 4.526], [-4.984, 0.0, 5.256], [-7.476, -4.316, 5.32], [-2.492, 4.317, 5.311], [-2.48, 1.453, 5.892], [-4.978, -2.893, 5.892], [-0.016, 5.759, 5.892], [-4.233, -1.33, 6.745], [-6.51, 0.017, 6.744], [-4.206, 1.316, 6.746], [-6.752, 3.003, 6.788], [-1.499, 0.031, 6.789], [-6.699, -3.032, 6.79], [-1.734, 3.017, 6.799], [-3.995, 4.312, 6.797], [-1.743, 5.622, 6.799], [-2.483, -1.42, 7.48], [-5.005, 2.876, 7.479], [-7.462, -1.455, 7.481], [-4.983, 0.001, 8.07], [-2.49, 4.316, 8.201], [0.001, 8.634, 8.218], [-6.017, -1.365, 8.944], [-3.281, -0.214, 8.943], [-5.649, 1.582, 8.942], [-5.692, 4.222, 9.044], [-0.972, 7.139, 9.046], [-0.806, 1.592, 9.046], [-3.338, 5.782, 9.137], [-0.796, 4.318, 9.139], [-3.333, 2.85, 9.14], [-5.127, -2.766, 9.857], [-2.513, 1.258, 9.857], [-7.306, 1.51, 9.858], [-4.867, 2.861, 10.294], [-2.562, 7.102, 10.295], [-0.04, 2.986, 10.296], [-6.573, 2.762, 11.156], [-1.798, -0.004, 11.158], [-6.575, -2.752, 11.161], [-3.922, 1.419, 11.317], [-4.282, -1.633, 11.321], [-6.743, 0.211, 11.323], [-1.938, 6.042, 11.812], [-4.263, 3.928, 11.812], [-1.272, 2.976, 11.813], [-4.981, 0.006, 12.773], [-2.984, 2.506, 12.962], [-3.81, 5.64, 12.964], [-0.682, 4.792, 12.964], [-1.701, -0.619, 13.033], [-7.166, -2.539, 13.034], [-6.094, 3.149, 13.035], [-3.524, -1.155, 14.08], [-6.716, -0.693, 14.081], [-4.717, 1.843, 14.086], [-5.663, 4.947, 14.14], [-1.459, 1.253, 14.144], [-2.492, 4.314, 14.149], [-0.361, 6.743, 14.145], [-5.318, -1.839, 15.279], [-6.412, 1.198, 15.281], [-3.232, 0.628, 15.282], [-2.125, 6.152, 15.338], [-4.272, 3.712, 15.339], [-1.088, 3.074, 15.34], [-0.002, 8.63, 15.359], [-2.852, 2.467, 17.75], [-3.916, 5.549, 17.752], [-6.053, 3.082, 17.747], [-0.714, 4.929, 17.75], [-4.986, -0.003, 17.737], [-7.122, -2.469, 17.748], [-1.782, -0.618, 17.746], [-2.494, 4.315, 18.941], [-3.563, -1.232, 18.936], [-5.698, 4.931, 18.939], [-0.358, 6.784, 18.935], [-4.631, 1.848, 18.935], [-6.762, -0.619, 18.934], [-1.424, 1.232, 18.937], [-1.07, 3.082, 20.122], [-2.138, 6.166, 20.124], [-4.274, 3.699, 20.127], [-6.409, 1.23, 20.12], [-3.206, 0.619, 20.123], [-5.341, -1.854, 20.126], [-0.002, 8.629, 20.127]]}, "structure_relaxed_in_r2scan": {"lattice_angstrom": [[0.0, 8.633, 0.0], [-7.476, -4.317, 0.0], [-2.673, 1.15, 37.858]], "species": ["Ta", "Ta", "Ta", "Ta", "Ta", "Ta", "Ta", "C", "C", "C", "C", "C", "C", "C", "Ta", "Ta", "Ta", "Ta", "Ta", "Ta", "Ta", "O", "O", "O", "O", "O", "O", "O", "O", "O", "Ga", "Ga", "Ga", "Ga", "Ga", "Ga", "O", "O", "O", "O", "O", "O", "O", "O", "O", "Ga", "Ga", "Ga", "Ga", "Ga", "Ga", "O", "O", "O", "O", "O", "O", "O", "O", "O", "Ga", "Ga", "Ga", "Ga", "Ga", "Ga", "O", "O", "O", "O", "O", "O", "O", "O", "O", "Ga", "Ga", "Ga", "Ga", "Ga", "Ga", "O", "O", "O", "O", "O", "O", "O", "O", "O", "Ga", "Ga", "Ga", "Ga", "Ga", "Ga", "O", "O", "O", "O", "O", "O", "O", "O", "O", "Ga", "Ga", "Ga", "Ga", "Ga", "Ga", "O", "O", "O", "O", "O", "O", "O", "O", "O", "Ga", "Ga", "Ga", "Ga", "Ga", "Ga", "O", "O", "O", "O", "O", "O", "O", "O", "O", "Ga", "Ga", "Ga", "Ga", "Ga", "Ga", "O", "O", "O", "O", "O", "O", "O", "O", "O", "Ga", "Ga", "Ga", "Ga", "Ga", "Ga", "O", "O", "O", "O", "O", "O", "O", "O", "O", "Ga", "Ga", "Ga", "Ga", "Ga", "Ga", "O", "O", "O", "O", "O", "O", "O", "O", "O", "Ta", "Ta", "Ta", "Ta", "Ta", "Ta", "Ta", "C", "C", "C", "C", "C", "C", "C", "Ta", "Ta", "Ta", "Ta", "Ta", "Ta", "Ta", "Ta", "Ta", "Ta", "Ta", "Ta", "Ta", "Ta", "C", "C", "C", "C", "C", "C", "C", "Ta", "Ta", "Ta", "Ta", "Ta", "Ta", "Ta"], "cartesian_positions_angstrom": [[-2.312, -1.149, -15.33], [-5.522, -0.541, -15.345], [-6.578, 2.568, -15.341], [-0.193, 1.262, -15.308], [-1.253, 4.411, -15.317], [-3.433, 1.897, -15.285], [-4.458, 4.947, -15.305], [-4.079, -1.799, -14.246], [-7.286, -1.189, -14.15], [-5.149, 1.257, -14.127], [-2.016, 0.72, -14.117], [-0.904, 6.254, -14.11], [-6.266, 4.401, -14.071], [-3.045, 3.789, -14.065], [-1.592, 2.584, -13.108], [-6.901, 0.694, -13.052], [-5.844, -2.354, -13.064], [-0.59, 8.051, -12.97], [-2.691, 5.668, -12.947], [-3.672, -0.048, -12.889], [-4.895, 3.093, -12.93], [-6.734, 2.537, -11.749], [-4.109, -1.817, -11.61], [-4.054, 1.511, -11.502], [-1.97, -0.154, -11.369], [-6.624, -2.777, -11.234], [-6.81, -0.062, -11.204], [-1.552, 2.738, -11.159], [-1.747, 5.83, -11.167], [-4.464, 4.044, -11.137], [-2.51, 1.384, -10.315], [-0.04, 5.734, -10.292], [-5.006, 5.662, -10.275], [-7.468, -1.47, -10.006], [-2.477, 7.14, -9.949], [-4.915, 2.88, -9.736], [-3.28, 0.044, -9.062], [-5.917, 1.467, -9.039], [-0.754, 7.075, -9.018], [-3.475, 5.744, -8.996], [-5.756, -1.588, -8.989], [-0.977, 1.414, -8.964], [-3.233, 2.709, -8.923], [-0.723, 4.417, -8.926], [-5.752, 4.395, -8.893], [-4.986, -0.033, -8.2], [-2.466, 4.319, -8.171], [-0.024, -0.008, -8.15], [-2.465, 1.446, -7.524], [-0.011, 5.735, -7.523], [-4.997, -2.884, -7.517], [-4.22, 1.296, -6.755], [-1.52, -0.014, -6.732], [-1.744, 5.631, -6.732], [-6.477, -0.001, -6.74], [-3.999, 4.309, -6.727], [-6.73, 2.982, -6.726], [-4.227, -1.319, -6.734], [-1.728, 3.01, -6.709], [-6.726, -3.015, -6.703], [0.008, 2.88, -5.903], [-2.499, -1.444, -5.9], [-4.983, 2.865, -5.91], [-4.979, -0.001, -5.327], [-7.474, -4.318, -5.302], [-2.495, 4.31, -5.313], [-3.249, -0.129, -4.488], [-0.758, 1.564, -4.478], [-3.473, 2.871, -4.486], [-5.739, 4.184, -4.483], [-3.249, 5.88, -4.484], [-5.961, -1.437, -4.486], [-0.753, 4.191, -4.487], [-5.738, 1.563, -4.49], [-0.98, 7.193, -4.483], [-2.492, 1.439, -3.657], [-4.984, -2.878, -3.657], [0.0, 5.755, -3.657], [0.0, 2.878, -3.064], [-2.492, -1.439, -3.064], [-4.984, 2.878, -3.064], [-6.72, 0.128, -2.24], [-1.736, 2.75, -2.24], [-6.498, -2.878, -2.24], [-1.736, 0.128, -2.24], [-4.228, -1.567, -2.24], [-1.513, 5.755, -2.24], [-4.228, 4.445, -2.24], [-6.72, 2.75, -2.24], [-4.005, 1.439, -2.24], [-4.984, 0.0, -1.417], [-7.476, -4.316, -1.417], [-2.492, 4.316, -1.417], [-2.492, 1.439, -0.823], [-4.984, 5.755, -0.823], [-7.476, 1.439, -0.823], [-0.757, 1.311, 0.0], [-5.741, -1.311, 0.0], [-0.979, 4.316, 0.0], [-3.249, 5.627, 0.0], [-0.757, 7.322, 0.0], [-3.471, 0.0, 0.0], [-5.741, 1.311, 0.0], [-3.249, 3.006, 0.0], [-5.963, 4.316, 0.0], [0.0, 2.878, 0.823], [-2.492, -1.439, 0.823], [-4.984, 2.878, 0.823], [-4.984, 0.0, 1.417], [-7.476, -4.316, 1.417], [-2.492, 4.316, 1.417], [-4.228, 1.567, 2.24], [-6.72, -0.128, 2.24], [-4.005, -1.439, 2.24], [-6.72, -2.75, 2.24], [-1.736, -0.128, 2.24], [-6.498, 2.878, 2.24], [-1.736, 5.884, 2.24], [-4.228, 4.188, 2.24], [-1.513, 2.878, 2.24], [-2.492, 1.439, 3.064], [-4.984, -2.878, 3.064], [0.0, 5.755, 3.064], [0.0, 2.878, 3.657], [-2.492, -1.439, 3.657], [-4.984, 2.878, 3.657], [-5.744, -1.572, 4.483], [-3.242, 0.129, 4.483], [-5.966, 1.444, 4.483], [-0.761, 7.068, 4.502], [-5.74, 4.44, 4.502], [-0.975, 1.442, 4.502], [-3.245, 2.752, 4.492], [-0.76, 4.447, 4.492], [-3.471, 5.752, 4.492], [-4.984, 0.0, 5.273], [-7.476, -4.316, 5.342], [-2.492, 4.317, 5.322], [-2.48, 1.449, 5.904], [-4.982, -2.891, 5.904], [-0.012, 5.762, 5.905], [-4.223, -1.322, 6.707], [-6.51, 0.004, 6.708], [-4.218, 1.322, 6.707], [-6.735, 3.009, 6.754], [-1.502, 0.015, 6.753], [-6.712, -3.021, 6.753], [-1.73, 3.023, 6.757], [-3.993, 4.308, 6.755], [-1.749, 5.623, 6.758], [-2.481, -1.427, 7.512], [-4.995, 2.884, 7.515], [-7.472, -1.453, 7.515], [-4.984, 0.002, 8.079], [-2.49, 4.32, 8.21], [0.001, 8.634, 8.25], [-6.007, -1.375, 8.914], [-3.278, -0.196, 8.91], [-5.665, 1.576, 8.913], [-5.683, 4.229, 8.996], [-0.972, 7.126, 8.994], [-0.818, 1.599, 8.994], [-3.333, 5.809, 9.078], [-0.78, 4.302, 9.083], [-3.363, 2.847, 9.073], [-5.126, -2.766, 9.876], [-2.515, 1.263, 9.87], [-7.308, 1.509, 9.877], [-4.861, 2.858, 10.311], [-2.57, 7.102, 10.308], [-0.037, 2.997, 10.314], [-6.574, 2.769, 11.11], [-1.788, -0.006, 11.104], [-6.583, -2.76, 11.112], [-3.904, 1.44, 11.283], [-4.277, -1.642, 11.295], [-6.759, 0.217, 11.302], [-1.936, 6.02, 11.761], [-4.258, 3.947, 11.773], [-1.288, 2.981, 11.769], [-4.974, -0.003, 12.781], [-2.951, 2.491, 12.968], [-3.817, 5.625, 12.965], [-0.698, 4.823, 12.968], [-1.692, -0.573, 13.028], [-7.144, -2.565, 13.032], [-6.124, 3.163, 13.028], [-3.483, -1.161, 14.071], [-6.73, -0.704, 14.067], [-4.726, 1.871, 14.069], [-5.666, 4.932, 14.147], [-1.434, 1.254, 14.152], [-2.495, 4.306, 14.129], [-0.369, 6.767, 14.139], [-5.306, -1.82, 15.232], [-6.399, 1.19, 15.241], [-3.243, 0.634, 15.247], [-2.121, 6.147, 15.301], [-4.262, 3.723, 15.304], [-1.096, 3.089, 15.301], [-0.004, 8.638, 15.374], [-2.855, 2.455, 17.722], [-3.928, 5.541, 17.724], [-6.065, 3.068, 17.722], [-0.723, 4.929, 17.72], [-5.001, -0.002, 17.696], [-7.119, -2.477, 17.725], [-1.807, -0.619, 17.716], [-2.499, 4.308, 18.928], [-3.573, -1.241, 18.914], [-5.701, 4.923, 18.921], [-0.365, 6.779, 18.913], [-4.637, 1.839, 18.917], [-6.767, -0.624, 18.915], [-1.428, 1.223, 18.917], [-1.07, 3.064, 20.11], [-2.129, 6.162, 20.118], [-4.278, 3.699, 20.117], [-6.402, 1.225, 20.121], [-3.217, 0.598, 20.114], [-5.342, -1.859, 20.126], [-0.016, 8.624, 20.124]]}}, {"contact_face": "(0001)", "contact_strains_percent": [4.9, 4.9], "area_angstrom2": 64.5, "formula": "C21Ga59O97Ta42", "electron_barrier_eV": 0.01, "hole_barrier_eV": 4.62, "interface_energy_J_per_m2": -0.92, "rough_electron_barriers_at_the_semiconductors_upper_and_lower_faces_from_the_field_in_its_middle_eV": [0.27, -0.25], "k_mesh": [4, 4, 1], "largest_force_eV_per_angstrom": 0.104, "relaxation_settled": true, "thickest_mixed_layer_angstrom": 0.0, "contact_atoms": 63, "contact_atoms_over_3.6_angstrom_from_the_semiconductors": 32, "structure_from_the_learned_potential": {"lattice_angstrom": [[0.0, 8.633, 0.0], [-7.476, -4.317, 0.0], [2.252, -1.674, 37.762]], "species": ["Ta", "Ta", "Ta", "Ta", "Ta", "Ta", "Ta", "C", "C", "C", "C", "C", "C", "C", "Ta", "Ta", "Ta", "Ta", "Ta", "Ta", "Ta", "O", "O", "O", "O", "O", "O", "O", "Ga", "Ga", "Ga", "Ga", "Ga", "O", "O", "O", "O", "O", "O", "O", "O", "O", "Ga", "Ga", "Ga", "Ga", "Ga", "Ga", "O", "O", "O", "O", "O", "O", "O", "O", "O", "Ga", "Ga", "Ga", "Ga", "Ga", "Ga", "O", "O", "O", "O", "O", "O", "O", "O", "O", "Ga", "Ga", "Ga", "Ga", "Ga", "Ga", "O", "O", "O", "O", "O", "O", "O", "O", "O", "Ga", "Ga", "Ga", "Ga", "Ga", "Ga", "O", "O", "O", "O", "O", "O", "O", "O", "O", "Ga", "Ga", "Ga", "Ga", "Ga", "Ga", "O", "O", "O", "O", "O", "O", "O", "O", "O", "Ga", "Ga", "Ga", "Ga", "Ga", "Ga", "O", "O", "O", "O", "O", "O", "O", "O", "O", "Ga", "Ga", "Ga", "Ga", "Ga", "Ga", "O", "O", "O", "O", "O", "O", "O", "O", "O", "Ga", "Ga", "Ga", "Ga", "Ga", "Ga", "O", "O", "O", "O", "O", "O", "O", "O", "O", "Ga", "Ga", "Ga", "Ga", "Ga", "Ga", "O", "O", "O", "O", "O", "O", "O", "O", "O", "Ta", "Ta", "Ta", "Ta", "Ta", "Ta", "Ta", "C", "C", "C", "C", "C", "C", "C", "Ta", "Ta", "Ta", "Ta", "Ta", "Ta", "Ta", "Ta", "Ta", "Ta", "Ta", "Ta", "Ta", "Ta", "C", "C", "C", "C", "C", "C", "C", "Ta", "Ta", "Ta", "Ta", "Ta", "Ta", "Ta"], "cartesian_positions_angstrom": [[-2.476, 1.459, -15.207], [-5.672, 2.082, -15.178], [-3.506, 4.542, -15.175], [-1.421, 7.014, -15.175], [-6.772, -3.508, -15.172], [-4.633, -0.971, -15.168], [-0.339, 3.916, -15.168], [-4.971, -2.859, -14.07], [-3.858, 2.712, -14.03], [-2.869, -0.365, -14.023], [-0.704, 2.033, -14.024], [-7.114, 3.291, -13.944], [-1.743, 5.166, -13.938], [-6.05, 0.242, -13.931], [-7.46, 1.469, -12.897], [-5.255, 3.958, -12.86], [-3.258, 6.425, -12.852], [-4.194, 0.98, -12.839], [-6.397, -1.713, -12.848], [-1.197, 0.22, -12.829], [-2.047, 3.197, -12.826], [-2.479, 1.462, -11.746], [-3.731, 4.722, -11.614], [-6.474, -3.419, -11.606], [-4.693, -1.314, -11.592], [-5.16, 2.351, -11.477], [-1.929, 7.33, -11.472], [-0.362, 3.296, -11.463], [-4.974, 5.756, -10.312], [0.0, 5.748, -10.301], [-4.824, 2.72, -9.638], [-2.43, -1.218, -9.64], [-0.208, 2.813, -9.633], [-5.648, 4.36, -9.09], [-3.432, 5.875, -9.094], [-5.852, -1.607, -9.078], [-3.132, 2.863, -9.038], [-0.934, 1.278, -9.038], [-3.404, 0.17, -9.035], [-5.968, 1.394, -8.991], [-0.784, 4.47, -8.984], [-0.712, 7.075, -8.985], [-2.518, 4.378, -8.123], [-7.408, 4.307, -8.122], [-5.02, -0.053, -8.12], [-2.49, 1.439, -7.759], [-4.987, -2.876, -7.476], [0.001, 5.754, -7.469], [-1.726, 3.0, -6.795], [-4.225, 1.32, -6.793], [-1.52, -0.006, -6.793], [-6.68, 3.008, -6.771], [-6.512, -0.034, -6.768], [-1.756, 5.658, -6.769], [-4.005, 4.33, -6.767], [-4.236, -1.318, -6.765], [-6.71, -3.014, -6.763], [-0.041, 2.859, -5.892], [-2.488, -1.395, -5.893], [-4.946, 2.852, -5.893], [-4.988, 0.002, -5.292], [-7.476, -4.321, -5.293], [-2.488, 4.32, -5.294], [-3.248, -0.123, -4.513], [-0.762, 1.564, -4.513], [-3.465, 2.875, -4.514], [-5.73, 4.188, -4.521], [-3.254, 5.893, -4.521], [-5.967, -1.448, -4.521], [-0.753, 4.197, -4.52], [-5.75, 1.566, -4.519], [-0.971, 7.186, -4.52], [-2.492, 1.439, -3.657], [-4.984, -2.878, -3.657], [0.0, 5.755, -3.657], [0.0, 2.878, -3.064], [-2.492, -1.439, -3.064], [-4.984, 2.878, -3.064], [-6.72, 0.128, -2.24], [-1.736, 2.75, -2.24], [-6.498, -2.878, -2.24], [-1.736, 0.128, -2.24], [-4.228, -1.567, -2.24], [-1.513, 5.755, -2.24], [-4.228, 4.445, -2.24], [-6.72, 2.75, -2.24], [-4.005, 1.439, -2.24], [-4.984, 0.0, -1.417], [-7.476, -4.316, -1.417], [-2.492, 4.316, -1.417], [-2.492, 1.439, -0.823], [-4.984, 5.755, -0.823], [-7.476, 1.439, -0.823], [-0.757, 1.311, 0.0], [-5.741, -1.311, 0.0], [-0.979, 4.316, 0.0], [-3.249, 5.627, 0.0], [-0.757, 7.322, 0.0], [-3.471, 0.0, 0.0], [-5.741, 1.311, 0.0], [-3.249, 3.006, 0.0], [-5.963, 4.316, 0.0], [0.0, 2.878, 0.823], [-2.492, -1.439, 0.823], [-4.984, 2.878, 0.823], [-4.984, 0.0, 1.417], [-7.476, -4.316, 1.417], [-2.492, 4.316, 1.417], [-4.228, 1.567, 2.24], [-6.72, -0.128, 2.24], [-4.005, -1.439, 2.24], [-6.72, -2.75, 2.24], [-1.736, -0.128, 2.24], [-6.498, 2.878, 2.24], [-1.736, 5.884, 2.24], [-4.228, 4.188, 2.24], [-1.513, 2.878, 2.24], [-2.492, 1.439, 3.064], [-4.984, -2.878, 3.064], [0.0, 5.755, 3.064], [0.0, 2.878, 3.657], [-2.492, -1.439, 3.657], [-4.984, 2.878, 3.657], [-5.744, -1.566, 4.521], [-3.245, 0.125, 4.522], [-5.959, 1.447, 4.518], [-0.766, 7.063, 4.518], [-5.73, 4.444, 4.516], [-0.975, 1.443, 4.515], [-3.26, 2.747, 4.517], [-0.748, 4.441, 4.518], [-3.465, 5.762, 4.524], [-4.987, 0.004, 5.306], [-7.47, -4.318, 5.285], [-2.489, 4.312, 5.293], [-2.495, 1.438, 5.892], [-4.98, -2.864, 5.895], [0.006, 5.752, 5.892], [-1.754, 3.005, 6.741], [-6.731, 3.01, 6.751], [-6.707, -3.001, 6.763], [-6.482, 0.009, 6.773], [-4.215, -1.3, 6.776], [-1.726, 5.619, 6.771], [-1.514, 0.014, 6.773], [-4.221, 1.304, 6.782], [-4.011, 4.338, 6.78], [-0.015, 2.885, 7.491], [-2.478, 7.19, 7.488], [-4.993, 2.881, 7.494], [0.0, 0.024, 8.137], [-2.512, 4.314, 8.151], [-4.944, 0.012, 8.179], [-0.753, 4.18, 8.936], [-3.434, 2.859, 9.002], [-0.929, 7.212, 9.016], [-5.841, -1.452, 9.031], [-5.767, 4.166, 9.023], [-0.709, 1.568, 9.026], [-5.781, 1.579, 9.032], [-3.262, 5.91, 9.043], [-3.23, -0.031, 9.11], [-0.081, 5.703, 9.82], [-4.968, 5.655, 9.891], [-2.398, 1.536, 9.992], [-4.959, 2.822, 10.258], [-2.459, -1.357, 10.268], [-7.332, -1.38, 10.27], [-6.736, 0.247, 11.157], [-4.25, 4.365, 11.225], [-1.484, 2.794, 11.222], [-1.506, 5.94, 11.233], [-6.345, -2.643, 11.319], [-3.904, 1.656, 11.416], [-1.745, 0.087, 11.429], [-3.841, -1.498, 11.708], [-6.35, 2.847, 11.793], [-3.395, 0.292, 12.911], [-0.235, 8.432, 12.931], [-6.603, 1.016, 12.984], [-4.544, 3.463, 12.996], [-2.376, 5.993, 13.01], [-5.477, -2.027, 13.039], [-1.321, 2.878, 13.127], [-0.574, 6.59, 14.093], [-5.915, 4.727, 14.1], [-2.716, 4.135, 14.117], [-6.972, -0.875, 14.123], [-1.696, 1.038, 14.127], [-4.862, 1.605, 14.138], [-3.752, -1.443, 14.282], [-3.112, 2.242, 15.339], [-7.342, -2.717, 15.338], [-0.907, 4.743, 15.339], [-1.984, -0.81, 15.352], [-4.141, 5.306, 15.356], [-5.215, -0.204, 15.362], [-6.292, 2.883, 15.366], [-3.431, 0.404, 17.778], [-2.362, 5.95, 17.78], [-1.291, 2.869, 17.774], [-5.562, -2.062, 17.779], [-4.496, 3.484, 17.779], [-0.223, 8.422, 17.776], [-6.638, 1.019, 17.775], [-4.854, 1.636, 18.965], [-3.787, -1.446, 18.967], [-2.716, 4.103, 18.963], [-6.989, -0.828, 18.963], [-5.92, 4.721, 18.964], [-1.649, 1.022, 18.963], [-0.581, 6.57, 18.963], [-3.074, 2.251, 20.153], [-2.009, -0.828, 20.15], [-0.935, 4.716, 20.153], [-5.209, -0.214, 20.155], [-4.14, 5.336, 20.155], [-7.339, -2.68, 20.15], [-6.28, 2.864, 20.151]]}, "structure_relaxed_in_r2scan": {"lattice_angstrom": [[0.0, 8.633, 0.0], [-7.476, -4.317, 0.0], [2.257, -1.666, 37.736]], "species": ["Ta", "Ta", "Ta", "Ta", "Ta", "Ta", "Ta", "C", "C", "C", "C", "C", "C", "C", "Ta", "Ta", "Ta", "Ta", "Ta", "Ta", "Ta", "O", "O", "O", "O", "O", "O", "O", "Ga", "Ga", "Ga", "Ga", "Ga", "O", "O", "O", "O", "O", "O", "O", "O", "O", "Ga", "Ga", "Ga", "Ga", "Ga", "Ga", "O", "O", "O", "O", "O", "O", "O", "O", "O", "Ga", "Ga", "Ga", "Ga", "Ga", "Ga", "O", "O", "O", "O", "O", "O", "O", "O", "O", "Ga", "Ga", "Ga", "Ga", "Ga", "Ga", "O", "O", "O", "O", "O", "O", "O", "O", "O", "Ga", "Ga", "Ga", "Ga", "Ga", "Ga", "O", "O", "O", "O", "O", "O", "O", "O", "O", "Ga", "Ga", "Ga", "Ga", "Ga", "Ga", "O", "O", "O", "O", "O", "O", "O", "O", "O", "Ga", "Ga", "Ga", "Ga", "Ga", "Ga", "O", "O", "O", "O", "O", "O", "O", "O", "O", "Ga", "Ga", "Ga", "Ga", "Ga", "Ga", "O", "O", "O", "O", "O", "O", "O", "O", "O", "Ga", "Ga", "Ga", "Ga", "Ga", "Ga", "O", "O", "O", "O", "O", "O", "O", "O", "O", "Ga", "Ga", "Ga", "Ga", "Ga", "Ga", "O", "O", "O", "O", "O", "O", "O", "O", "O", "Ta", "Ta", "Ta", "Ta", "Ta", "Ta", "Ta", "C", "C", "C", "C", "C", "C", "C", "Ta", "Ta", "Ta", "Ta", "Ta", "Ta", "Ta", "Ta", "Ta", "Ta", "Ta", "Ta", "Ta", "Ta", "C", "C", "C", "C", "C", "C", "C", "Ta", "Ta", "Ta", "Ta", "Ta", "Ta", "Ta"], "cartesian_positions_angstrom": [[-2.478, 1.465, -15.196], [-5.67, 2.083, -15.164], [-3.53, 4.547, -15.148], [-1.44, 7.03, -15.158], [-6.765, -3.485, -15.152], [-4.635, -0.987, -15.152], [-0.354, 3.914, -15.155], [-4.98, -2.86, -14.064], [-3.86, 2.691, -14.017], [-2.85, -0.344, -14.018], [-0.728, 2.052, -14.018], [-7.127, 3.293, -13.961], [-1.747, 5.164, -13.947], [-6.054, 0.253, -13.952], [-7.465, 1.469, -12.932], [-5.279, 3.966, -12.871], [-3.267, 6.436, -12.866], [-4.198, 0.94, -12.832], [-6.404, -1.7, -12.857], [-1.173, 0.254, -12.825], [-2.094, 3.222, -12.822], [-2.487, 1.462, -11.744], [-3.748, 4.736, -11.593], [-6.467, -3.409, -11.58], [-4.702, -1.314, -11.566], [-5.14, 2.368, -11.448], [-1.947, 7.335, -11.445], [-0.365, 3.268, -11.428], [-4.971, 5.755, -10.344], [0.004, 5.744, -10.315], [-4.824, 2.732, -9.66], [-2.435, -1.23, -9.662], [-0.197, 2.808, -9.65], [-5.644, 4.369, -9.047], [-3.442, 5.872, -9.051], [-5.845, -1.614, -9.036], [-3.163, 2.852, -8.964], [-0.926, 1.309, -8.962], [-3.375, 0.145, -8.964], [-5.96, 1.396, -8.96], [-0.783, 4.463, -8.952], [-0.716, 7.079, -8.954], [-2.517, 4.382, -8.124], [-7.401, 4.302, -8.122], [-5.022, -0.058, -8.123], [-2.489, 1.437, -7.749], [-4.984, -2.877, -7.527], [0.002, 5.753, -7.501], [-1.734, 3.002, -6.741], [-4.223, 1.309, -6.741], [-1.513, -0.0, -6.739], [-6.688, 3.001, -6.736], [-6.51, -0.024, -6.734], [-1.746, 5.651, -6.734], [-4.005, 4.345, -6.73], [-4.249, -1.327, -6.728], [-6.694, -3.021, -6.726], [-0.03, 2.856, -5.898], [-2.494, -1.402, -5.899], [-4.947, 2.861, -5.9], [-4.987, 0.006, -5.304], [-7.48, -4.323, -5.304], [-2.484, 4.316, -5.305], [-3.252, -0.13, -4.483], [-0.753, 1.564, -4.482], [-3.469, 2.882, -4.484], [-5.737, 4.184, -4.489], [-3.247, 5.888, -4.489], [-5.967, -1.441, -4.489], [-0.756, 4.192, -4.486], [-5.744, 1.565, -4.487], [-0.974, 7.192, -4.487], [-2.492, 1.439, -3.657], [-4.984, -2.878, -3.657], [0.0, 5.755, -3.657], [0.0, 2.878, -3.064], [-2.492, -1.439, -3.064], [-4.984, 2.878, -3.064], [-6.72, 0.128, -2.24], [-1.736, 2.75, -2.24], [-6.498, -2.878, -2.24], [-1.736, 0.128, -2.24], [-4.228, -1.567, -2.24], [-1.513, 5.755, -2.24], [-4.228, 4.445, -2.24], [-6.72, 2.75, -2.24], [-4.005, 1.439, -2.24], [-4.984, 0.0, -1.417], [-7.476, -4.316, -1.417], [-2.492, 4.316, -1.417], [-2.492, 1.439, -0.823], [-4.984, 5.755, -0.823], [-7.476, 1.439, -0.823], [-0.757, 1.311, 0.0], [-5.741, -1.311, 0.0], [-0.979, 4.316, 0.0], [-3.249, 5.627, 0.0], [-0.757, 7.322, 0.0], [-3.471, 0.0, 0.0], [-5.741, 1.311, 0.0], [-3.249, 3.006, 0.0], [-5.963, 4.316, 0.0], [0.0, 2.878, 0.823], [-2.492, -1.439, 0.823], [-4.984, 2.878, 0.823], [-4.984, 0.0, 1.417], [-7.476, -4.316, 1.417], [-2.492, 4.316, 1.417], [-4.228, 1.567, 2.24], [-6.72, -0.128, 2.24], [-4.005, -1.439, 2.24], [-6.72, -2.75, 2.24], [-1.736, -0.128, 2.24], [-6.498, 2.878, 2.24], [-1.736, 5.884, 2.24], [-4.228, 4.188, 2.24], [-1.513, 2.878, 2.24], [-2.492, 1.439, 3.064], [-4.984, -2.878, 3.064], [0.0, 5.755, 3.064], [0.0, 2.878, 3.657], [-2.492, -1.439, 3.657], [-4.984, 2.878, 3.657], [-5.737, -1.564, 4.484], [-3.248, 0.13, 4.486], [-5.961, 1.441, 4.483], [-0.756, 7.067, 4.481], [-5.734, 4.448, 4.479], [-0.976, 1.437, 4.477], [-3.252, 2.75, 4.484], [-0.753, 4.447, 4.482], [-3.468, 5.755, 4.486], [-4.986, 0.004, 5.322], [-7.469, -4.316, 5.302], [-2.488, 4.314, 5.314], [-2.491, 1.438, 5.906], [-4.973, -2.866, 5.906], [0.004, 5.756, 5.907], [-1.737, 3.008, 6.701], [-6.71, 3.013, 6.714], [-6.71, -3.001, 6.716], [-6.483, 0.004, 6.726], [-4.208, -1.297, 6.73], [-1.738, 5.634, 6.729], [-1.504, 0.004, 6.724], [-4.226, 1.305, 6.74], [-4.003, 4.327, 6.738], [-0.003, 2.882, 7.513], [-2.481, 7.202, 7.521], [-4.98, 2.88, 7.528], [0.016, 0.022, 8.15], [-2.508, 4.318, 8.175], [-4.945, 0.012, 8.198], [-0.742, 4.2, 8.889], [-3.438, 2.848, 8.954], [-0.925, 7.201, 8.965], [-5.862, -1.462, 8.97], [-5.745, 4.175, 8.989], [-0.716, 1.572, 8.967], [-5.773, 1.587, 8.989], [-3.265, 5.905, 9.006], [-3.206, -0.064, 9.029], [-0.074, 5.702, 9.837], [-4.955, 5.654, 9.934], [-2.393, 1.525, 10.008], [-4.953, 2.811, 10.279], [-2.445, -1.356, 10.272], [-7.332, -1.386, 10.271], [-6.716, 0.218, 11.108], [-4.22, 4.349, 11.206], [-1.497, 2.803, 11.164], [-1.47, 5.95, 11.199], [-6.346, -2.655, 11.273], [-3.909, 1.582, 11.318], [-1.746, 0.094, 11.372], [-3.836, -1.528, 11.647], [-6.35, 2.827, 11.735], [-3.425, 0.276, 12.872], [-0.26, 8.406, 12.932], [-6.598, 1.01, 12.955], [-4.603, 3.502, 13.019], [-2.387, 5.955, 12.992], [-5.506, -1.994, 13.038], [-1.323, 2.873, 13.112], [-0.58, 6.576, 14.07], [-5.96, 4.748, 14.089], [-2.724, 4.116, 14.101], [-6.992, -0.861, 14.126], [-1.714, 1.029, 14.1], [-4.874, 1.601, 14.106], [-3.783, -1.452, 14.263], [-3.133, 2.217, 15.282], [-7.356, -2.723, 15.301], [-0.922, 4.739, 15.31], [-2.0, -0.808, 15.303], [-4.157, 5.298, 15.316], [-5.232, -0.204, 15.346], [-6.307, 2.879, 15.337], [-3.44, 0.411, 17.735], [-2.362, 5.958, 17.736], [-1.298, 2.878, 17.745], [-5.567, -2.067, 17.744], [-4.518, 3.493, 17.74], [-0.243, 8.414, 17.734], [-6.631, 1.025, 17.737], [-4.859, 1.638, 18.942], [-3.799, -1.445, 18.939], [-2.724, 4.108, 18.936], [-6.999, -0.827, 18.938], [-5.932, 4.724, 18.936], [-1.664, 1.026, 18.933], [-0.593, 6.572, 18.937], [-3.089, 2.26, 20.136], [-2.027, -0.821, 20.128], [-0.946, 4.73, 20.136], [-5.226, -0.208, 20.13], [-4.15, 5.335, 20.136], [-7.358, -2.682, 20.128], [-6.297, 2.871, 20.126]]}}], "notes_on_the_results": {"notes": ["in cells 1 and 2 the two interfaces together hold much more O than the semiconductor's formula gives, as the search could add and remove atoms; a real contact with less O to draw on could have another barrier", "at electron barriers under 0.27 eV the Fermi level is inside r²SCAN's own conduction band, whose electrons may hold the barrier up", "a negative interface energy may mean that the two crystals gain by reacting, or may come from where a free chemical potential was put in its range. The barrier is that of the arrangements found, and another search could give a different one", "the search could add or remove atoms at the chemical potentials given, as if from a reservoir, and the interface energy includes what that gained; had the two crystals been their only source, with pure elements left over, the same cells would give 0.91 J/m², or less if those elements reacted in turn"]}, "run_times": ["structure search with the learned potential PET-MAD, 2 runs (219 to 222 atoms): 924 to 1,304 s each on 16 vCPUs (AMD EPYC).", "r²SCAN relaxation in our DFT code, 2 runs (219 to 222 atoms): 262 to 272 s each on 16 vCPUs (AMD EPYC).", "r²SCAN single point in our DFT code (222 atoms): 1,727 s on 16 vCPUs (AMD EPYC).", "r²SCAN single point in our DFT code (219 atoms): 306 s on 16 vCPUs (AMD EPYC)."]}